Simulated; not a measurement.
{"formula": "Co3O4", "space_group": "Fd-3m", "property": "the optical frequencies, with the atoms that move in each", "method": {"name": "lattice dynamics at Γ, starting from the crystal as relaxed in PBEsol", "program": "our DFT code", "run_in": "PBEsol", "as_run": ["Our DFT code calculated the vibrations at Γ by perturbation theory in PBEsol, for the relaxed crystal, in its magnetic order."], "in_general": "The harmonic frequencies at the zone centre of the primitive cell are calculated in the ground state's own method and magnetic order, for a metal or an insulator. They leave out the longitudinal shift, anharmonicity and the rest of the zone, so they can't show that a crystal is stable. Against 15 or more crystals' measurements, r²SCAN's and HSE06's highest frequency was typically 2 or 3% off, more if soft. Our DFT code gives the force constants, or VASP the forces on displaced atoms, from which our own scripts take them. The scripts impose the crystal's symmetry and the acoustic sum rule, and find the modes."}, "notes": ["Our DFT code calculated the vibrations at Γ by perturbation theory in PBEsol, for the relaxed crystal, in its magnetic order."], "values": {"lowest_optical_vibration_at_Γ_in_cm⁻¹": 184, "highest_vibration_at_Γ_without_the_longitudinal_shift_in_cm⁻¹": 639}, "structure": {"origin_choice": 2, "cell": {"a": 7.984}, "sites": [["Co", "8a", 0.125, 0.125, 0.125], ["Co", "16d", 0.5, 0.5, 0.5], ["O", "32e", 0.2625, 0.2625, 0.2625]], "relaxed_in": "PBEsol", "starting_structure": "a measured one from the Crystallography Open Database"}, "notes_on_the_results": {"notes": ["Optical vibrations at Γ in cm⁻¹, each with the element that has the largest share of its kinetic energy: 184 (×3, 92% Co), 216 (×3, 86% Co), 228 (×3, 80% Co), 345 (×2, 96% Co), 367 (×3, 94% Co), 434 (×3, 100% O), 452 (99% Co), 465 (×2, 100% O), 496 (×3, 95% O), 505 (×3, 80% O), 526 (×2, 96% O), 534 (×3, 66% O), 580 (×3, 97% O), 607 (×3, 87% O), 636 (100% O), 639 (99% O). In a polar crystal these are the transverse frequencies.", "Each element's frequency in cm⁻¹, if one of its atoms moved in every primitive cell, all in step, with the other atoms held, as a root mean square over sites and directions: Co 318 and O 510. The root mean square of all the frequencies at Γ, with the three acoustic ones as zero, is 439 cm⁻¹."]}, "run_times": {"this_calculation": ["Our DFT code, PBEsol DFPT Γ-point phonons with their ground state (14 atoms, 7×7×7 k-mesh, spin-polarised): 2.8 min on 16 vCPUs (AMD EPYC)."]}}